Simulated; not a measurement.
{"formula": "CaAg2SnS4", "space_group": "I-42m", "property": "Seebeck coefficient against doping and temperature", "of": {"carriers": "electrons"}, "method": {"name": "Boltzmann equation at a constant relaxation time, on r²SCAN's bands with spin–orbit coupling and without rVV10", "program": "The DFT code and BoltzTraP2 26.3.1", "known_error": "In our only tests with gaps over 1 eV in r²SCAN, on three oxides and TiCoSb, whose gaps reach 2.2 eV, it fell short of all 14 measured coefficients, typically by a third."}, "notes": ["BoltzTraP2 interpolated the bands from 166 k-points that symmetry leaves distinct, and misses further points near the edges by about 2 meV.", "Each mass is that of one parabolic band with as many electrons and the same conductivity or Seebeck coefficient.", "The values without an axis are for grains of all orientations side by side.", "While one sign of carrier conducts, the coefficient depends on how the relaxation time changes with energy, and not on its length. The second set of values has scattering in proportion to the density of states, which in doped crystals missed measurements by more, nearly always falling short, and sometimes had the wrong sign.", "The highest power factor is sought among the dopings of 10¹⁷ to 10²¹ per cm³ that give the coefficient the carriers' own sign, and leave the Fermi level within 0.5 eV of the gap.", "Doping only moves the Fermi level in the static crystal's bands, which is crude at 10²¹ per cm³. Phonon drag and polarons are left out, and whether the crystal can be so doped or so heated isn't calculated.", "The remaining notes are on the crystal's structure and ground state.", "r²SCAN+rVV10 puts Cu's and Ag's filled d levels too high, so such a compound's gap is typically 0.6 to 1.1 eV too narrow, and can close."], "caution": "Some of these results are doubtful; see the notes after them.", "values": {"net_doping_per_cm3": [1e+18, 1e+19, 1e+20, 1e+21], "seebeck_coefficient_microvolt_per_K": {"300 K": [-327, -148, -42, null], "600 K": [-421, -230, -83, null], "900 K": [-478, -284, -119, null]}, "seebeck_coefficient_with_scattering_by_density_of_states_microvolt_per_K": {"300 K": [-273, -103, -15, null], "600 K": [-361, -173, -35, null], "900 K": [-414, -220, -58, null]}, "seebeck_coefficient_by_axis_microvolt_per_K": {"a": {"300 K": [-327, -147, -42, null], "600 K": [-420, -230, -83, null], "900 K": [-479, -285, -120, null]}, "c": {"300 K": [-327, -148, -42, null], "600 K": [-421, -230, -83, null], "900 K": [-478, -284, -118, null]}}, "conductivity_over_relaxation_time_1e18_per_ohm_m_s": {"300 K": [0.097, 0.93, 7.3, null], "600 K": [0.087, 0.85, 6.9, null], "900 K": [0.078, 0.77, 6.5, null]}, "conductivity_over_relaxation_time_by_axis_1e18_per_ohm_m_s": {"a": {"300 K": [0.093, 0.89, 6.9, null], "600 K": [0.084, 0.81, 6.6, null], "900 K": [0.075, 0.73, 6.2, null]}, "c": {"300 K": [0.11, 1.0, 7.9, null], "600 K": [0.095, 0.93, 7.6, null], "900 K": [0.086, 0.84, 7.0, null]}}, "undoped_seebeck_coefficient_microvolt_per_K": {"900 K": -536}, "undoped_seebeck_coefficient_with_scattering_by_density_of_states_microvolt_per_K": {"900 K": -764}, "undoped_seebeck_coefficient_by_axis_microvolt_per_K": {"a": {"900 K": -496}, "c": {"900 K": -612}}, "undoped_conductivity_over_relaxation_time_1e18_per_ohm_m_s": {"900 K": 0.0014}, "undoped_conductivity_over_relaxation_time_by_axis_1e18_per_ohm_m_s": {"a": {"900 K": 0.0014}, "c": {"900 K": 0.0015}}, "undoped_carriers_of_each_sign_per_cm3": {"900 K": 1.5e+16}, "fermi_level_above_the_conduction_band_bottom_eV": {"300 K": [-0.03, 0.05, 0.24, null], "600 K": [-0.12, 0.01, 0.23, null], "900 K": [-0.24, -0.05, 0.2, null]}, "conductivity_mass_in_electron_masses": {"300 K": [0.29, 0.3, 0.39, null], "600 K": [0.32, 0.33, 0.41, null], "900 K": [0.36, 0.37, 0.44, null]}, "seebeck_mass_in_electron_masses": {"300 K": [0.27, 0.28, 0.31, null], "600 K": [0.28, 0.29, 0.31, null], "900 K": [0.3, 0.3, 0.32, null]}, "highest_power_factor_over_relaxation_time_1e10_W_per_m_K2_s": {"300 K": 2.0, "600 K": 5.4, "900 K": 9.4}, "doping_at_that_power_factor_per_cm3": {"300 K": 1e+19, "600 K": 4e+19, "900 K": 7e+19}, "seebeck_coefficient_at_that_power_factor_microvolt_per_K": {"300 K": -137, "600 K": -139, "900 K": -144}, "gap_of_these_bands_eV": 1.41}, "structure": {"cell": {"a": 6.18, "c": 10.523}, "sites": [["Ag", "4d", 0, 0.5, 0.25], ["Ca", "2a", 0, 0, 0], ["Sn", "2b", 0, 0, 0.5], ["S", "8i", 0.2267, 0.2267, 0.3711]], "relaxed_in": "r²SCAN+rVV10", "starting_structure": "a calculated one, made by putting other elements into a structure from the Materials Project or the Crystallography Open Database and relaxing it with the learned potential PET-OMat"}, "ground_state": {"method": "r²SCAN+rVV10", "program": "dft", "energy_above_hull_meV_per_atom": 80, "magnetic_order": "none"}, "notes_on_the_results": {"notes": ["The bands have a gap of 1.41 eV, against a gap of 1.42 eV without spin–orbit coupling.", "Within 0.3 eV of their bottom, the conduction bands have minima at Γ (one valley).", "The undoped values hang on the gap, and the coefficient above all on the assumption that electrons and holes have the same relaxation time. At 900 K they hold only for a perfect crystal, since a real one's defects can outnumber so few carriers. At 900 K the coefficient can be tens of μV/K off, since the sums count no state over 18 kT from the Fermi level. At 300 and 600 K the gap is too wide for the sums to give them.", "A null Seebeck coefficient at one doping is where the Fermi level would lie over 0.5 eV beyond the gap, which wasn't calculated."]}, "run_times": {"this_property": ["r²SCAN single point, 2 runs (8 atoms): 3 s (75 k-points) and 10 s (200 k-points) on 4 vCPUs.", "r²SCAN single point with band energies, 3 runs (8 atoms, 75 k-points): from 6 s (bands at 14 k-points) to 21 s (bands at 50 k-points) on 4 vCPUs, summing to 34 s.", "r²SCAN+SOC single point with band energies, 3 runs (8 atoms, 75 k-points): from 12 s (bands at 27 k-points) to 53 s (bands at 48 k-points) on 16 vCPUs, summing to 82 s.", "BoltzTraP2, band interpolation and Boltzmann transport (8 atoms, 12 bands, 166 irreducible k-points): 8 s on 4 vCPUs (Intel Xeon).", "BoltzTraP2, band interpolation and search for valleys (8 atoms, 12 bands, 166 irreducible k-points): 4 s on 4 vCPUs (Intel Xeon).", "Together these used 26 vCPU-minutes."]}}